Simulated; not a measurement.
{"formula": "Ba4PbF10", "space_group": "I4/mmm", "property": "spin–orbit splittings at the band edges", "method": {"name": "r²SCAN with spin–orbit coupling", "program": "dft", "known_error": "In our tests on 11 semiconductors with no atom heavier than tellurium, r²SCAN's split-off energies were typically 5% under the measured ones (in Carrier and Wei, arXiv:cond-mat/0403409), while its gaps are usually too narrow, and its spin splittings have had only one test against measurement (Sakano et al., arXiv:1205.3005)."}, "notes": ["The bands, and so the gap, were made self-consistent with spin–orbit coupling, with no atom moved.", "The crystal has an inversion, which with time reversal keeps every level twofold, so no band's spins are split.", "Coordinates of k are in the reciprocal axes of the conventional cell.", "The remaining notes are on the crystal's structure and ground state.", "Without spin–orbit coupling, the gap in r²SCAN of a halide of Tl or Pb is typically about 10% too narrow.", "With spin–orbit coupling a gap in r²SCAN is usually too narrow, so it needn't be nearer the real one than the gap without."], "structure": {"cell": {"a": 4.34, "c": 30.702}, "sites": [["Ba", "4e", 0, 0, 0.1991], ["Ba", "4e", 0, 0, 0.4027], ["Pb", "2a", 0, 0, 0], ["F", "4d", 0, 0.5, 0.25], ["F", "8g", 0, 0.5, 0.0467], ["F", "8g", 0, 0.5, 0.1482]], "relaxed_in": "r²SCAN", "starting_structure": "a calculated one, made by putting other elements into a structure from the Materials Project or the Crystallography Open Database and relaxing it with the learned potential PET-OMat"}, "values": {"r²SCAN_gap_without_the_coupling_eV": 4.83, "r²SCAN_gap_with_the_coupling_eV": 4.45, "valence_top_at": "zone-boundary point k = (0.5, 0.5, 0)", "conduction_bottom_at": "zone-boundary point k = (0, 0, 1)", "valence_spin_splitting_meV": 0, "valence_spin_splitting_coefficient_α_eV_Å": 0, "conduction_spin_splitting_meV": 0, "conduction_spin_splitting_coefficient_α_eV_Å": 0}, "ground_state": {"method": "r²SCAN", "program": "dft", "energy_above_hull_meV_per_atom": 4, "magnetic_order": "none"}, "notes_on_the_results": {"notes": ["Without the coupling, neither edge is a threefold level that lies clear of the other bands, so no split-off energy is given."]}, "run_times": {"this_property": ["r²SCAN+SOC single point with band energies (15 atoms, 49 k-points, with a search for the band edges over many further k-points): 19 s on 16 vCPUs (Intel Xeon)."]}}